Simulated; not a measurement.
{"formula": "Cu2CdSiSeS3", "space_group": "Cm", "property": "point defect", "of": {"defect": "In on Cd's site"}, "method": {"name": "r²SCAN supercell at one k-point, searched from several starting structures in PBEsol, corrected for its size, and set against HSE06's band edges", "program": "VASP 6.6.1, with our DFT code for the band edges and the permittivity, and pydefect 0.10.1 for the correction"}, "notes": ["Charges from +1 to −1 were calculated, in a supercell of 48 atoms whose images lie 10.1 Å apart. There, at one mean-value k-point, away from Γ, VASP relaxed nine defect structures with PBEsol, and then, with r²SCAN, the best at each charge that the defect held. A relaxation stops, often at its first step in the second functional, once it is predicted to gain under 4 meV more in the first or 8 meV in the second, and that gain is counted. One that runs out of steps may have up to 50 meV left. The size correction (after Kumagai and Oba) uses a static permittivity of 9.2 to 10.3 by axis.", "The remaining notes are on the crystal's structure and ground state.", "r²SCAN puts Cu's and Ag's filled d levels too high, so such a compound's gap is typically 0.6 to 1.1 eV too narrow, and can close."], "caution": "Some of these results are doubtful; see the notes after them.", "values": {"host_band_gap_eV": 2.09, "stable_charges": [1, 0, -1], "transition_levels": [{"charges": "+1/0", "above_valence_band_eV": 1.65, "below_conduction_band_eV": 0.44}, {"charges": "0/-1", "above_valence_band_eV": 1.85, "below_conduction_band_eV": 0.24}], "formation_energy_with_fermi_level_at_valence_band_top_eV": {"+1": -0.54, "0": 1.11, "-1": 2.96}, "formation_energy_with_fermi_level_in_mid_gap_eV": 0.5, "growth_for_these_energies": {"favours_the_defect": "most", "chemical_potentials_from_elements_at_0_K_eV": {"In": -0.73, "Cd": -0.79}, "in_equilibrium_with": ["the phases into which the crystal would decompose, in its place", "solid CdSe from the Materials Project", "solid Cu₄Si from our own calculations", "solid SiS₂ from the Materials Project", "solid Cu₅Si₂S₇ (structure by analogy)", "solid CuInSe₂ from the Materials Project", "solid Cu₂CdSiS₄ from the Materials Project"]}, "unpaired_electrons": {"+1": 0, "0": 1, "-1": 0}, "capture_of_a_carrier": {"charge_before": 0, "captures": "hole", "zero_phonon_line_eV": 1.65, "relaxation_energy_eV": 0.42, "mean_phonon_energy_meV": 31, "huang_rhys_factor": 13.4, "classical_barrier_to_nonradiative_capture_eV": 0.9, "emission_peak_if_radiative_eV": 1.23, "emission_width_at_300_K_eV": 0.37}}, "structure": {"cell": {"a": 7.823, "b": 7.805, "c": 6.473, "beta": 126.49}, "sites": [["Cu", "4b", 0, 0.2357, 0], ["Cd", "2a", 0.4908, 0, 0.4784], ["Si", "2a", 0.9813, 0, 0.4806], ["Se", "2a", 0.3443, 0, 0.7537], ["S", "2a", 0.8945, 0, 0.7394], ["S", "4b", 0.3595, 0.2823, 0.2265]], "relaxed_in": "r²SCAN", "starting_structure": "a calculated one from the Open Quantum Materials Database"}, "ground_state": {"method": "r²SCAN", "program": "our DFT code", "energy_above_hull_meV_per_atom": 14, "magnetic_order": "none"}, "notes_on_the_results": {"notes": ["Aligned by the mean electrostatic potential, HSE06's valence-band top lies 0.71 eV below r²SCAN's, and its conduction-band bottom 0.13 eV above r²SCAN's, whose gap is 1.25 eV with the supercell's settings. Unless it is said below, a deep level stays put while those edges move, so its depth changes by that edge's shift.", "At a charge of +1, it has 3 S at 2.52 to 2.54 Å and 1 Se at 2.61 Å, where Cd had 3 S at 2.56 Å and 1 Se at 2.63 Å. At a charge of 0, with one unpaired electron and 38% of the atoms' spin on one In, it has 3 S at 2.67 Å and 1 Se at 2.73 Å, where Cd had 3 S at 2.56 Å and 1 Se at 2.63 Å. At a charge of −1, it has 3 S at 2.83 Å, 2 Se at 3.00 to 3.56 Å and 2 Cu at 3.26 to 3.31 Å, where Cd had 3 S at 2.56 Å and 1 Se at 2.63 Å, and lies 0.6 Å off the site.", "These energies put the crystal 14 meV per atom above its competing phases of other formulas, which is within the functional's error, so it is taken as level with them, which narrows the chemical potentials' range or fixes them.", "At a charge of 0 the defect can capture a hole from the valence-band top, which frees 1.65 eV. The atoms then move, by 3.9 amu^½ Å in mass-weighted distance, and give 0.42 eV to phonons, so the emission peaks at 1.23 eV. Of that relaxation, 0.05 eV is the correction for the cell's size, mostly for the ions' polarisation beyond it. The motion and its forces are only those within the cell. By the forces that set off that motion, the phonons' mean energy is 31 meV, and so the Huang–Rhys factor is 13. That makes the band 0.27 eV wide at half its height in the cold, and 0.37 eV at 300 K. The two states' parabolas cross 0.90 eV up, which is the classical barrier to capture without light. Any error in HSE06's gap passes into these energies. Stiff modes rule the phonons' mean energy, so the Huang–Rhys factor is a lower bound. In our tests in GaN, this method's emission peaks were 0.15 to 0.9 eV too low.", "With the Fermi level less than 0.54 eV above the valence-band top its energy is below zero, so it would form until it had pushed the Fermi level back.", "The charge 0 is stable by only 0.10 eV, which is within this method's error, so it may not be stable at all. Only the nearest neighbours are listed, so longer bonds may be left out."], "on_the_method": {"known_error": "Twenty donors' levels were 0.15 eV from measured ones on average, but the seven deeper than 0.1 eV were 0.4 off and the worst 1.4; formation energies were 0.5 eV off for Schottky and Frenkel pairs, nearly all in halides, and a like calculation of neutral oxygen vacancies was 0.8 eV off."}}, "run_times": {"this_property": ["Our DFT code, r²SCAN single point (8 atoms, 60 k-points): 7 s on 4 vCPUs (AMD EPYC 9R45).", "Our DFT code, HSE06 single point with band energies (8 atoms, 100 k-points, bands at 3 k-points): 95 s on 16 vCPUs (AMD EPYC).", "Our DFT code, r²SCAN single point with band energies (8 atoms, 128 k-points, bands at 4 k-points): 14 s on 4 vCPUs (AMD EPYC).", "Our DFT code, r²SCAN DFPT Γ-point phonons, permittivity and Born charges with their ground state (8 atoms, 128 k-points, further k-points of its own for the field's response): 3.9 min on 16 vCPUs (Intel Xeon).", "pydefect, finite-size charge corrections, 10 runs: 1 to 3 s each on 4 vCPUs, summing to 21 s.", "Its runs, timed or not, include those on the perfect crystal, and any on an element, but not those behind its hull of competing phases."]}}